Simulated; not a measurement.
{"formula": "Hg2TcO2F4", "space_group": "C2/m", "property": "effective masses", "method": {"name": "r²SCAN+rVV10 without spin–orbit coupling or phonons, as the bare bands' conductivity masses, averaged over each edge's carriers at 300 K", "program": "The DFT code and BoltzTraP2 26.3.1", "known_error": "We have no test on magnets, whose masses depend strongly on the functional."}, "notes": ["A carrier's mass is the harmonic mean over directions.", "The distance to the next band is the least at one k-point, among the states within 0.1 eV of the edge.", "Spin–orbit coupling on its heavy atoms can change the masses markedly.", "The moments are held in their order, which a real crystal may have lost at 300 K. Another order, even of nearly the same energy, can halve or double a heavy mass.", "The remaining notes are on the crystal's structure and ground state.", "Without a U, the gap in r²SCAN+rVV10 of a compound with moments on an open d shell can be several times too narrow.", "r²SCAN+rVV10 can choose the wrong magnetic order, or give one to a crystal that really has none."], "caution": "Some of these results are doubtful; see the notes after them.", "values": {"electron_mass_mₑ": 1.4, "electron_masses_by_direction_mₑ": {"at 21° from [101]": 0.58, "at 11° from [10−1]": 3.4, "along b": 5.8}, "electron_density_of_states_mass_mₑ": 1.9, "effective_density_of_conduction_states_at_300_K_per_cm3": 6.8e+19, "distance_to_the_next_conduction_band_of_its_spin_eV": 0.0, "hole_mass_mₑ": 3.0, "hole_masses_by_direction_mₑ": {"along b": 1.6, "along a": 4.2, "normal to the ab plane": 7.9}, "hole_density_of_states_mass_mₑ": 4.4, "effective_density_of_valence_states_at_300_K_per_cm3": 2.3e+20, "distance_to_the_next_valence_band_of_its_spin_eV": 0.77}, "structure": {"cell": {"a": 8.086, "b": 7.593, "c": 4.617, "beta": 107.86}, "sites": [["Hg", "4i", 0.3809, 0, 0.7466], ["Tc", "2a", 0, 0, 0], ["O", "4i", 0.1922, 0, 0.3091], ["F", "8j", 0.0981, 0.1766, 0.8039]], "relaxed_in": "r²SCAN+rVV10", "starting_structure": "a calculated one from the Alexandria database"}, "ground_state": {"method": "r²SCAN+rVV10", "program": "dft", "energy_above_hull_meV_per_atom": 66, "magnetic_order": "antiferromagnetic"}, "notes_on_the_results": {"notes": ["The gap of these bands, 1.25 eV, is well under HSE06's, 2.30, so their edges may be other states than the real ones, or have other shapes.", "The magnetic cell is twice as large as the crystal's primitive cell. That folds the bands, so the next band can be the same one, brought from another wavevector."]}, "run_times": {"this_property": ["r²SCAN+rVV10 single point with band energies, 6 runs (18 atoms, 144 k-points, spin-polarised): from 15 s (bands at 66 k-points) to 2.0 min (bands at 293 k-points) on 16 vCPUs (Intel Xeon), summing to 5.1 min.", "BoltzTraP2, band interpolation and Boltzmann transport (18 atoms, 10 bands, 579 irreducible k-points): 7 s on 4 vCPUs (Intel Xeon).", "Together these used 82 vCPU-minutes."]}}